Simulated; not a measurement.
{"formula": "Pd2HfIn", "space_group": "Fm-3m", "property": "plasma frequency and Fermi velocity", "method": {"name": "r²SCAN", "program": "The DFT code and BoltzTraP2 26.3.1", "known_error": "In our tests on 28 metals, its plasma frequencies missed the measured ones by 13% in the median and were mostly too high, most of all in the magnets Fe and FeSn, at 1.7 and 2.6 times the measured."}, "notes": ["BoltzTraP2 interpolated the bands from 256 irreducible k-points. The sums over the Fermi surface are at 300 K, without spin–orbit coupling. The plasma frequency is Drude's, unscreened. All electrons are taken to have one mean free path λ, which isn't calculated. Correlations that make electrons heavier are left out."], "values": {"plasma_frequency_eV": 4.66, "rms_fermi_velocity_1e5_m_per_s": 5.15, "resistivity_times_mean_free_path_1e-16_ohm_m2": 12.2}, "structure": {"cell": {"a": 6.546}, "sites": [["Pd", "8c", 0.25, 0.25, 0.25], ["Hf", "4a", 0, 0, 0], ["In", "4b", 0.5, 0.5, 0.5]], "relaxed_in": "r²SCAN", "starting_structure": "a calculated one from the Materials Cloud three-dimensional crystals database, as copied in the data set Massive Atomic Diversity"}, "ground_state": {"method": "r²SCAN", "program": "dft", "energy_above_hull_meV_per_atom": 0, "magnetic_order": "none"}, "run_times": {"this_property": ["r²SCAN single point with band energies, 5 runs (4 atoms, 9×9×9 k-mesh): from 6 s (bands at 45 k-points) to 15 s (bands at 320 k-points) on 4 vCPUs (AMD EPYC), summing to 56 s.", "BoltzTraP2, band interpolation and Boltzmann transport, 3 runs (4 atoms, 4 bands): from 8 s (45 irreducible k-points) to 8 s (256 irreducible k-points) on 4 vCPUs (AMD EPYC), summing to 24 s.", "Together these used 5.3 vCPU-minutes."]}}